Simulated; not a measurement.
{"material": "amorphous Ti₂Y₂O₇ on Ge", "family": "amorphous insulators on silicon, germanium and other cubic channels", "design": {"channel": "Ge", "host": "Ti", "guest": "Y", "share": 0.5, "nitrogen": 0}, "what": "one periodic stack of amorphous Ti₂Y₂O₇ and Ge(001), with two interfaces", "formula": "Ti22Y22Ge88O93", "method": "A stack is periodic, with two abrupt interfaces on Ge(001), and has no native oxide, interlayer, hydrogen or fixed charge. The insulator has just enough extra anions to take the electrons of the faces' cut bonds. The insulator was melted and quenched between the faces by the learned potential PET-MAD, with every mass set to 25 u, under restraints that keep the channel whole, its back bonds free of anions, the anions apart and the film unpolarised. Then r²SCAN relaxed it for up to about eight steps at one k-point, with the channel's inner planes held, and lined up the two sides by the potentials at their atoms. The insulator's edges are medians over 6 cells of the glass alone, which PET-MAD quenched and r²SCAN relaxed. They are from PBE0 with 1/ε∞ of exact exchange, in one snapshot of PET-MAD's zero-point and 300 K vibrations. The channel's edges are HSE06's at r²SCAN's lattice, with the valence edge raised as spin–orbit coupling raises r²SCAN's. The code is our DFT code, but for the channel's lattice and spin–orbit shift and the glass's ε∞, which are VASP's.", "check_against_measurements": {"summary": "This method failed its check, against internal photoemission from one group on 12 channels and photoemission from seven groups on silicon. Between channels, a change in the insulator's conduction edge over the channel's valence edge was 0.68 eV off (root mean square), where 0.5 was allowed and predicting no change gives 0.70. A change of insulator was 0.69 eV off for electrons, against 0.64, and 0.87 for holes, against 0.92. Without silica, both were about twice as far off as predicting no change. Against internal photoemission, the conduction edges of insulators other than silica lay 0.5 eV too low on silicon, on average, and 0.5 eV too high on germanium. Barriers for holes were 0.7 eV too high on average, and Al₂O₃'s and HfO₂'s on silicon 0.9 to 2.3 eV too high. Nine of the alloy channels weren't compared, SiGe among them. The channel's gap, which the barrier for electrons subtracts, is unchecked, as are the density, the permittivity and the bonds.", "properties": {}}, "caveats": ["The potential feels no long-range field, and it sets where the ions near the interface end up, and so the interface's dipole. Melting eight pairs again in r²SCAN moved their mean barriers by up to 0.7 eV, and the standard errors leave that out.", "A stack has a gap if r²SCAN gives it over 0.3 eV at its one k-point. The others are averaged in, and the mean is unsound if they are the majority.", "By our own rule, a cell is partly crystallised if its cations' strongest Bragg peak is over half a perfect crystal's. Glassy ones have 0.15 to 0.4 of it, and some lie between.", "The hybrid's gaps of these glasses can miss those of real films by about 2 eV either way. Silica's is 9.9 eV against a measured 8.9 (Afanas'ev and Stesmans, 2000)."], "this_stack": {"electron_barrier_ev": 1.663, "hole_barrier_ev": 2.94, "r2scan_gap_at_one_k_point_ev": 0.889}, "mean_of_all_stacks": {"electron_barrier_ev": 1.847, "hole_barrier_ev": 2.757, "percent_with_a_gap": 100.0}, "partly_crystallised": false, "strongest_bragg_peak_of_the_cations": 0.328, "mean_atom_of_the_channel_faces": {"bonds_to_insulator_anions": 2.125, "bonds_to_insulator_cations": 0.125, "bonds_along_the_face": 0.0, "share_with_under_four_bonds": 0.0}, "largest_force_left_ev_angstrom": 0.41, "quench_ps": 13.8, "structure_from_learned_potential": {"lattice_angstrom": [[11.361, 0.0, 0.0], [0.0, 11.361, 0.0], [0.0, 0.0, 30.515]], "sites_fractional": [["Ge", 0.9812, 0.0127, 0.4678], ["Ge", 0.2919, 0.2641, 0.4687], ["Ge", 0.9967, 0.4925, 0.4627], ["Ge", 0.262, 0.7782, 0.4663], ["Ge", 0.4719, 0.987, 0.4677], ["Ge", 0.7739, 0.2836, 0.4651], ["Ge", 0.4831, 0.4893, 0.4644], ["Ge", 0.7659, 0.7701, 0.4704], ["Ge", 0.139, 0.3698, 0.4223], ["Ge", 0.3805, 0.1272, 0.4167], ["Ge", 0.1161, 0.8858, 0.4223], ["Ge", 0.3703, 0.6318, 0.4207], ["Ge", 0.6277, 0.3846, 0.4191], ["Ge", 0.8666, 0.1324, 0.4184], ["Ge", 0.62, 0.8742, 0.4238], ["Ge", 0.8753, 0.6311, 0.4203], ["Ge", 0.004, 0.251, 0.3743], ["Ge", 0.2472, 0.0018, 0.3737], ["Ge", 0.0027, 0.7542, 0.374], ["Ge", 0.2503, 0.5026, 0.3738], ["Ge", 0.5071, 0.2536, 0.3726], ["Ge", 0.7444, 0.9999, 0.3745], ["Ge", 0.5004, 0.75, 0.3742], ["Ge", 0.7522, 0.5055, 0.3727], ["Ge", 0.125, 0.125, 0.3258], ["Ge", 0.375, 0.375, 0.3258], ["Ge", 0.125, 0.625, 0.3258], ["Ge", 0.375, 0.875, 0.3258], ["Ge", 0.625, 0.125, 0.3258], ["Ge", 0.875, 0.375, 0.3258], ["Ge", 0.625, 0.625, 0.3258], ["Ge", 0.875, 0.875, 0.3258], ["Ge", 0.0, 0.0, 0.2792], ["Ge", 0.25, 0.25, 0.2792], ["Ge", 0.0, 0.5, 0.2792], ["Ge", 0.25, 0.75, 0.2792], ["Ge", 0.5, 0.0, 0.2792], ["Ge", 0.75, 0.25, 0.2792], ["Ge", 0.5, 0.5, 0.2792], ["Ge", 0.75, 0.75, 0.2792], ["Ge", 0.125, 0.375, 0.2327], ["Ge", 0.375, 0.125, 0.2327], ["Ge", 0.125, 0.875, 0.2327], ["Ge", 0.375, 0.625, 0.2327], ["Ge", 0.625, 0.375, 0.2327], ["Ge", 0.875, 0.125, 0.2327], ["Ge", 0.625, 0.875, 0.2327], ["Ge", 0.875, 0.625, 0.2327], ["Ge", 0.0, 0.25, 0.1862], ["Ge", 0.25, 0.0, 0.1862], ["Ge", 0.0, 0.75, 0.1862], ["Ge", 0.25, 0.5, 0.1862], ["Ge", 0.5, 0.25, 0.1862], ["Ge", 0.75, 0.0, 0.1862], ["Ge", 0.5, 0.75, 0.1862], ["Ge", 0.75, 0.5, 0.1862], ["Ge", 0.125, 0.125, 0.1396], ["Ge", 0.375, 0.375, 0.1396], ["Ge", 0.125, 0.625, 0.1396], ["Ge", 0.375, 0.875, 0.1396], ["Ge", 0.625, 0.125, 0.1396], ["Ge", 0.875, 0.375, 0.1396], ["Ge", 0.625, 0.625, 0.1396], ["Ge", 0.875, 0.875, 0.1396], ["Ge", 0.0026, 0.002, 0.0897], ["Ge", 0.2532, 0.2464, 0.0888], ["Ge", 0.0039, 0.4948, 0.0894], ["Ge", 0.2496, 0.7498, 0.0983], ["Ge", 0.5009, 0.0035, 0.093], ["Ge", 0.7539, 0.2475, 0.0898], ["Ge", 0.5097, 0.4916, 0.0916], ["Ge", 0.7599, 0.7419, 0.0929], ["Ge", 0.1303, 0.3695, 0.0399], ["Ge", 0.3869, 0.1254, 0.0402], ["Ge", 0.1376, 0.8693, 0.0493], ["Ge", 0.3742, 0.6252, 0.0567], ["Ge", 0.6407, 0.3767, 0.0391], ["Ge", 0.8809, 0.1268, 0.0393], ["Ge", 0.6366, 0.8761, 0.0531], ["Ge", 0.8813, 0.6227, 0.0411], ["Ge", 0.9956, 0.2598, 0.9873], ["Ge", 0.2911, 0.9554, 0.0026], ["Ge", 0.0392, 0.7298, 0.0012], ["Ge", 0.2578, 0.5194, 0.0041], ["Ge", 0.5437, 0.2249, 0.9926], ["Ge", 0.7449, 0.9901, 0.9987], ["Ge", 0.4976, 0.7556, 0.0158], ["Ge", 0.781, 0.4888, 0.9858], ["O", 0.7334, 0.0579, 0.7771], ["O", 0.1867, 0.0393, 0.5703], ["Ti", 0.1496, 0.102, 0.9378], ["O", 0.8647, 0.8864, 0.4837], ["Y", 0.0258, 0.217, 0.6357], ["Ti", 0.1103, 0.1415, 0.5321], ["O", 0.0275, 0.8079, 0.5654], ["O", 0.1698, 0.2396, 0.7513], ["O", 0.0942, 0.1379, 0.4717], ["O", 0.3005, 0.9259, 0.6717], ["Ti", 0.2787, 0.5795, 0.6451], ["Y", 0.7274, 0.776, 0.8983], ["Ti", 0.0974, 0.6704, 0.5559], ["O", 0.2642, 0.2042, 0.9375], ["O", 0.2929, 0.9942, 0.8541], ["Y", 0.2214, 0.6279, 0.8647], ["O", 0.5033, 0.504, 0.8853], ["Y", 0.6583, 0.0829, 0.9027], ["Y", 0.2517, 0.0945, 0.703], ["Ti", 0.5573, 0.3897, 0.7485], ["O", 0.7153, 0.9263, 0.8536], ["Y", 0.0226, 0.4588, 0.9032], ["O", 0.6506, 0.11, 0.9806], ["Ti", 0.494, 0.6143, 0.7055], ["Ti", 0.8186, 0.9583, 0.8081], ["Ti", 0.7569, 0.5745, 0.7255], ["O", 0.9091, 0.405, 0.9688], ["Y", 0.5569, 0.0649, 0.7346], ["O", 0.7, 0.6218, 0.8476], ["O", 0.4202, 0.1496, 0.5954], ["O", 0.7434, 0.4209, 0.712], ["O", 0.5778, 0.852, 0.6095], ["O", 0.3611, 0.2341, 0.8488], ["Ti", 0.6859, 0.9491, 0.6389], ["O", 0.3176, 0.5325, 0.7044], ["O", 0.7241, 0.2422, 0.5161], ["O", 0.4223, 0.0177, 0.7836], ["O", 0.9723, 0.0364, 0.5277], ["Ti", 0.3546, 0.0469, 0.5599], ["O", 0.8699, 0.5893, 0.7676], ["O", 0.0337, 0.5429, 0.5161], ["O", 0.5393, 0.7386, 0.8974], ["O", 0.7361, 0.7443, 0.5285], ["Y", 0.9247, 0.9319, 0.6941], ["O", 0.4202, 0.3614, 0.769], ["O", 0.858, 0.5929, 0.6754], ["Y", 0.8105, 0.2289, 0.7148], ["Y", 0.2505, 0.3478, 0.8098], ["Ti", 0.711, 0.2282, 0.8129], ["O", 0.4884, 0.0143, 0.893], ["O", 0.3293, 0.6779, 0.9233], ["O", 0.5218, 0.4456, 0.6901], ["O", 0.133, 0.8077, 0.8508], ["Y", 0.3716, 0.3412, 0.9109], ["Ti", 0.4446, 0.8571, 0.6434], ["O", 0.902, 0.7947, 0.8623], ["Y", 0.3746, 0.8663, 0.9027], ["O", 0.7352, 0.5369, 0.932], ["Y", 0.5036, 0.6323, 0.823], ["O", 0.1968, 0.6821, 0.6054], ["O", 0.635, 0.2422, 0.7513], ["O", 0.2341, 0.9575, 0.9477], ["Ti", 1.0, 0.6278, 0.6525], ["O", 0.8213, 0.8664, 0.6351], ["O", 0.2026, 0.2684, 0.6648], ["O", 0.3602, 0.9088, 0.5909], ["O", 0.0626, 0.2493, 0.8298], ["O", 0.1699, 0.7203, 0.7668], ["Y", 0.7021, 0.4502, 0.6352], ["O", 0.7447, 0.9285, 0.9453], ["O", 0.0532, 0.2616, 0.5655], ["O", 0.8797, 0.8581, 0.7653], ["O", 0.425, 0.1686, 0.6981], ["O", 0.0374, 0.7787, 0.6674], ["O", 0.7219, 0.0338, 0.5878], ["O", 0.1399, 0.6137, 0.9847], ["O", 0.4944, 0.0555, 0.5199], ["O", 0.8914, 0.3832, 0.4838], ["Ti", 0.1371, 0.3768, 0.7067], ["O", 0.4152, 0.6885, 0.7527], ["O", 0.3219, 0.5388, 0.8104], ["Y", 0.611, 0.1754, 0.5652], ["O", 0.5871, 0.1492, 0.8372], ["O", 0.21, 0.4316, 0.8821], ["O", 0.986, 0.5808, 0.595], ["O", 0.3678, 0.4783, 0.965], ["O", 0.5461, 0.9355, 0.6817], ["O", 0.1204, 0.522, 0.6685], ["O", 0.3966, 0.3732, 0.4869], ["Ti", 0.268, 0.5979, 0.7577], ["O", 0.8667, 0.326, 0.6235], ["Y", 0.2738, 0.8822, 0.797], ["O", 0.0365, 0.0325, 0.897], ["Y", 0.1654, 0.8884, 0.6203], ["O", 0.2746, 0.1875, 0.5195], ["O", 0.9559, 0.0491, 0.8186], ["O", 0.3669, 0.7592, 0.8392], ["Y", 0.42, 0.3036, 0.6466], ["O", 0.7541, 0.4941, 0.563], ["O", 0.6581, 0.3778, 0.826], ["Ti", 0.713, 0.4812, 0.8713], ["O", 0.0883, 0.117, 0.9915], ["O", 0.0603, 0.0317, 0.6526], ["O", 0.7501, 0.0556, 0.6838], ["O", 0.0196, 0.2485, 0.9254], ["O", 0.5371, 0.2577, 0.9364], ["O", 0.4107, 0.6962, 0.6583], ["O", 0.9908, 0.3354, 0.7021], ["Y", 0.8538, 0.8991, 0.5595], ["Ti", 0.6471, 0.6078, 0.5535], ["Ti", 0.0528, 0.1284, 0.7748], ["Y", 0.9545, 0.4281, 0.7938], ["O", 0.2053, 0.7094, 0.5129], ["O", 0.5508, 0.5622, 0.5081], ["O", 0.9629, 0.1092, 0.727], ["O", 0.1533, 0.0097, 0.7618], ["O", 0.4121, 0.8602, 0.9838], ["O", 0.1449, 0.4659, 0.759], ["O", 0.3559, 0.893, 0.488], ["O", 0.0565, 0.6543, 0.9082], ["O", 0.9888, 0.8234, 0.9587], ["O", 0.0508, 0.5543, 0.8326], ["Ti", 0.9699, 0.1582, 0.8689], ["O", 0.6418, 0.6672, 0.6958], ["O", 0.8071, 0.1774, 0.8669], ["O", 0.5962, 0.5477, 0.7624], ["O", 0.3302, 0.462, 0.617], ["O", 0.5885, 0.5914, 0.6048], ["O", 0.5626, 0.6545, 0.9792], ["O", 0.8552, 0.2667, 0.7827], ["Ti", 0.4225, 0.087, 0.8417], ["Y", 0.9232, 0.4132, 0.5603], ["Ti", 0.0286, 0.8082, 0.8981], ["O", 0.8648, 0.4333, 0.8627], ["Y", 0.9913, 0.721, 0.8008], ["Ti", 0.4715, 0.6123, 0.9298], ["O", 0.5962, 0.302, 0.618]]}, "structure_after_r2scan": {"lattice_angstrom": [[11.361, 0.0, 0.0], [0.0, 11.361, 0.0], [0.0, 0.0, 30.515]], "sites_fractional": [["Ge", 0.9815, 0.0149, 0.4671], ["Ge", 0.2924, 0.265, 0.4672], ["Ge", 0.9931, 0.4896, 0.4594], ["Ge", 0.2592, 0.7747, 0.4654], ["Ge", 0.4673, 0.9816, 0.4646], ["Ge", 0.7734, 0.2787, 0.4618], ["Ge", 0.4823, 0.4905, 0.4637], ["Ge", 0.7693, 0.7747, 0.4703], ["Ge", 0.1385, 0.3694, 0.4218], ["Ge", 0.3785, 0.1264, 0.4158], ["Ge", 0.1138, 0.8842, 0.4228], ["Ge", 0.3692, 0.6305, 0.4201], ["Ge", 0.6263, 0.385, 0.419], ["Ge", 0.8677, 0.1299, 0.4166], ["Ge", 0.6198, 0.8712, 0.4235], ["Ge", 0.8733, 0.6323, 0.4199], ["Ge", 0.0043, 0.2505, 0.3732], ["Ge", 0.2454, 0.9997, 0.373], ["Ge", 0.0021, 0.754, 0.3731], ["Ge", 0.2495, 0.5015, 0.3728], ["Ge", 0.5064, 0.2529, 0.3719], ["Ge", 0.7436, 0.998, 0.3734], ["Ge", 0.5, 0.7485, 0.3733], ["Ge", 0.7509, 0.5053, 0.3719], ["Ge", 0.125, 0.125, 0.3258], ["Ge", 0.375, 0.375, 0.3258], ["Ge", 0.125, 0.625, 0.3258], ["Ge", 0.375, 0.875, 0.3258], ["Ge", 0.625, 0.125, 0.3258], ["Ge", 0.875, 0.375, 0.3258], ["Ge", 0.625, 0.625, 0.3258], ["Ge", 0.875, 0.875, 0.3258], ["Ge", 0.0, 0.0, 0.2792], ["Ge", 0.25, 0.25, 0.2792], ["Ge", 0.0, 0.5, 0.2792], ["Ge", 0.25, 0.75, 0.2792], ["Ge", 0.5, 0.0, 0.2792], ["Ge", 0.75, 0.25, 0.2792], ["Ge", 0.5, 0.5, 0.2792], ["Ge", 0.75, 0.75, 0.2792], ["Ge", 0.125, 0.375, 0.2327], ["Ge", 0.375, 0.125, 0.2327], ["Ge", 0.125, 0.875, 0.2327], ["Ge", 0.375, 0.625, 0.2327], ["Ge", 0.625, 0.375, 0.2327], ["Ge", 0.875, 0.125, 0.2327], ["Ge", 0.625, 0.875, 0.2327], ["Ge", 0.875, 0.625, 0.2327], ["Ge", 0.0, 0.25, 0.1862], ["Ge", 0.25, 0.0, 0.1862], ["Ge", 0.0, 0.75, 0.1862], ["Ge", 0.25, 0.5, 0.1862], ["Ge", 0.5, 0.25, 0.1862], ["Ge", 0.75, 0.0, 0.1862], ["Ge", 0.5, 0.75, 0.1862], ["Ge", 0.75, 0.5, 0.1862], ["Ge", 0.125, 0.125, 0.1396], ["Ge", 0.375, 0.375, 0.1396], ["Ge", 0.125, 0.625, 0.1396], ["Ge", 0.375, 0.875, 0.1396], ["Ge", 0.625, 0.125, 0.1396], ["Ge", 0.875, 0.375, 0.1396], ["Ge", 0.625, 0.625, 0.1396], ["Ge", 0.875, 0.875, 0.1396], ["Ge", 0.0005, 0.004, 0.0906], ["Ge", 0.2521, 0.2465, 0.0891], ["Ge", 0.0022, 0.4949, 0.0899], ["Ge", 0.2474, 0.7522, 0.0985], ["Ge", 0.5003, 0.0041, 0.0929], ["Ge", 0.7503, 0.2482, 0.0901], ["Ge", 0.5082, 0.4934, 0.0922], ["Ge", 0.7575, 0.7436, 0.0936], ["Ge", 0.1265, 0.369, 0.0405], ["Ge", 0.3843, 0.1251, 0.0397], ["Ge", 0.1365, 0.8757, 0.0494], ["Ge", 0.3718, 0.6262, 0.0571], ["Ge", 0.6369, 0.3781, 0.0387], ["Ge", 0.8729, 0.1231, 0.0402], ["Ge", 0.6326, 0.8737, 0.0524], ["Ge", 0.879, 0.6254, 0.0425], ["Ge", 0.9876, 0.2557, 0.9908], ["Ge", 0.2899, 0.9577, 0.0015], ["Ge", 0.0361, 0.7336, 0.0047], ["Ge", 0.2509, 0.5219, 0.006], ["Ge", 0.5403, 0.225, 0.993], ["Ge", 0.7368, 0.9894, 0.9978], ["Ge", 0.4917, 0.7559, 0.0152], ["Ge", 0.7812, 0.4897, 0.9884], ["O", 0.7385, 0.0602, 0.7729], ["O", 0.1854, 0.0366, 0.5677], ["Ti", 0.1409, 0.1061, 0.9394], ["O", 0.8636, 0.8934, 0.4846], ["Y", 0.0115, 0.204, 0.6333], ["Ti", 0.1137, 0.1452, 0.5304], ["O", 0.0217, 0.8016, 0.5638], ["O", 0.15, 0.2129, 0.757], ["O", 0.0952, 0.1395, 0.4704], ["O", 0.2943, 0.9495, 0.6701], ["Ti", 0.2774, 0.5818, 0.6431], ["Y", 0.7119, 0.7743, 0.8971], ["Ti", 0.092, 0.665, 0.5527], ["O", 0.2503, 0.2147, 0.94], ["O", 0.2923, 0.9782, 0.841], ["Y", 0.2175, 0.6145, 0.8644], ["O", 0.4674, 0.513, 0.8848], ["Y", 0.6436, 0.0803, 0.9017], ["Y", 0.2901, 0.113, 0.7159], ["Ti", 0.4998, 0.3421, 0.7326], ["O", 0.7119, 0.9227, 0.8511], ["Y", 0.0182, 0.4352, 0.9024], ["O", 0.6432, 0.1085, 0.9795], ["Ti", 0.4879, 0.5913, 0.7085], ["Ti", 0.8153, 0.961, 0.8067], ["Ti", 0.7726, 0.5667, 0.7159], ["O", 0.9058, 0.4037, 0.971], ["Y", 0.5742, 0.0594, 0.7326], ["O", 0.6801, 0.6168, 0.8475], ["O", 0.4178, 0.1255, 0.5939], ["O", 0.7424, 0.4171, 0.7017], ["O", 0.5499, 0.8735, 0.6064], ["O", 0.351, 0.2265, 0.8493], ["Ti", 0.6668, 0.9508, 0.6364], ["O", 0.3077, 0.5237, 0.7027], ["O", 0.7305, 0.2305, 0.513], ["O", 0.4075, 0.028, 0.7699], ["O", 0.9746, 0.0404, 0.5268], ["Ti", 0.3506, 0.0247, 0.5576], ["O", 0.8696, 0.5819, 0.7635], ["O", 0.0293, 0.541, 0.5128], ["O", 0.5228, 0.7478, 0.8989], ["O", 0.7389, 0.746, 0.5279], ["Y", 0.9049, 0.9234, 0.6878], ["O", 0.3673, 0.3104, 0.7588], ["O", 0.8591, 0.5993, 0.6674], ["Y", 0.8044, 0.2303, 0.7149], ["Y", 0.229, 0.3361, 0.8126], ["Ti", 0.6976, 0.2342, 0.8149], ["O", 0.4705, 0.0192, 0.8889], ["O", 0.3094, 0.688, 0.9239], ["O", 0.5052, 0.4358, 0.6787], ["O", 0.1245, 0.7918, 0.8547], ["Y", 0.3667, 0.3417, 0.9119], ["Ti", 0.4263, 0.8591, 0.6451], ["O", 0.8912, 0.7679, 0.8647], ["Y", 0.3559, 0.8657, 0.8973], ["O", 0.7323, 0.5346, 0.934], ["Y", 0.4909, 0.6095, 0.8198], ["O", 0.1786, 0.6791, 0.6079], ["O", 0.6235, 0.2492, 0.7534], ["O", 0.2337, 0.9658, 0.9467], ["Ti", 0.0067, 0.6297, 0.646], ["O", 0.7913, 0.8553, 0.6345], ["O", 0.2059, 0.2579, 0.668], ["O", 0.3371, 0.8896, 0.5896], ["O", 0.0448, 0.2737, 0.8386], ["O", 0.1614, 0.7086, 0.7654], ["Y", 0.6921, 0.4389, 0.6274], ["O", 0.7344, 0.9294, 0.9436], ["O", 0.0562, 0.2617, 0.5663], ["O", 0.8765, 0.8581, 0.7661], ["O", 0.4614, 0.1956, 0.6933], ["O", 0.0299, 0.7816, 0.6654], ["O", 0.7182, 0.0344, 0.5868], ["O", 0.1354, 0.6194, 0.989], ["O", 0.4914, 0.0445, 0.5173], ["O", 0.8917, 0.3773, 0.4807], ["Ti", 0.1315, 0.3772, 0.7016], ["O", 0.3998, 0.6833, 0.7518], ["O", 0.3124, 0.5189, 0.8075], ["Y", 0.6061, 0.1653, 0.5579], ["O", 0.5776, 0.1329, 0.8296], ["O", 0.2058, 0.4232, 0.8822], ["O", 0.9837, 0.5707, 0.5911], ["O", 0.3538, 0.4827, 0.9642], ["O", 0.536, 0.9247, 0.684], ["O", 0.1141, 0.5191, 0.6671], ["O", 0.3981, 0.3721, 0.486], ["Ti", 0.2559, 0.5836, 0.7564], ["O", 0.8589, 0.316, 0.6189], ["Y", 0.2886, 0.8594, 0.7851], ["O", 0.0428, 0.0422, 0.8934], ["Y", 0.1504, 0.891, 0.6181], ["O", 0.2753, 0.1897, 0.5184], ["O", 0.955, 0.0521, 0.8158], ["O", 0.3588, 0.7441, 0.8358], ["Y", 0.4077, 0.2981, 0.6324], ["O", 0.7508, 0.4877, 0.5576], ["O", 0.6407, 0.3633, 0.8428], ["Ti", 0.7128, 0.4819, 0.875], ["O", 0.0819, 0.1126, 0.9935], ["O", 0.9974, 0.013, 0.6319], ["O", 0.7307, 0.0591, 0.6822], ["O", 0.0027, 0.2419, 0.9289], ["O", 0.5309, 0.2562, 0.9366], ["O", 0.401, 0.6955, 0.6585], ["O", 0.9863, 0.3273, 0.6985], ["Y", 0.8584, 0.9103, 0.5613], ["Ti", 0.6516, 0.6099, 0.5504], ["Ti", 0.0492, 0.091, 0.7658], ["Y", 0.9516, 0.4237, 0.7932], ["O", 0.2059, 0.7073, 0.5134], ["O", 0.5447, 0.5669, 0.508], ["O", 0.9572, 0.0987, 0.7174], ["O", 0.151, 0.979, 0.7521], ["O", 0.4078, 0.8615, 0.9832], ["O", 0.1364, 0.449, 0.7565], ["O", 0.3495, 0.8926, 0.4871], ["O", 0.0506, 0.6252, 0.9104], ["O", 0.9869, 0.8159, 0.9588], ["O", 0.0518, 0.5497, 0.8292], ["Ti", 0.9623, 0.1587, 0.8682], ["O", 0.6363, 0.6524, 0.7062], ["O", 0.795, 0.1685, 0.865], ["O", 0.5317, 0.497, 0.7581], ["O", 0.32, 0.4652, 0.612], ["O", 0.6025, 0.6018, 0.6038], ["O", 0.5514, 0.6531, 0.9779], ["O", 0.8355, 0.2747, 0.7824], ["Ti", 0.4134, 0.085, 0.8364], ["Y", 0.9198, 0.4049, 0.5564], ["Ti", 0.019, 0.7751, 0.9003], ["O", 0.8594, 0.4403, 0.8608], ["Y", 0.9859, 0.7163, 0.8015], ["Ti", 0.4511, 0.621, 0.9297], ["O", 0.5778, 0.3068, 0.6032]]}, "definitions": "The barrier for holes is the channel's valence edge less the insulator's, and that for electrons is the insulator's conduction edge less the channel's. By our own rule, the glass's valence edge passes over one filled level for every 20 anions, which in oxides usually puts it 0.2 to 0.7 eV under the highest, and with nitrogen can put it further. Its conduction edge passes over up to as many empty levels that are spread over fewer than ten atoms.", "run_times": ["r²SCAN and HSE06 on the channel's crystal in our DFT code (8 atoms): 44 s on 16 vCPUs (Intel Xeon).", "melt, quench and vibrations of the glass with PET-MAD, 6 runs (99 atoms): 2,020 to 2,360 s each on 4 vCPUs (AMD EPYC).", "r²SCAN relaxation of the glass in our DFT code, 6 runs (99 atoms): 101 to 805 s each on 16 vCPUs (AMD EPYC, Intel Xeon).", "levels of the glass in our DFT code, once with HSE06 and twice with dielectric-dependent PBE0, 6 runs (99 atoms): 215 to 1,195 s each on 16 vCPUs (AMD EPYC, Intel Xeon).", "melt and quench of the insulator on the channel with PET-MAD, 10 runs (225 atoms): 624 to 1,137 s each on 16 vCPUs (AMD EPYC, Intel Xeon).", "r²SCAN relaxation of the stack in our DFT code, 10 runs (225 atoms): 252 to 705 s each on 16 vCPUs (AMD EPYC, Intel Xeon)."]}